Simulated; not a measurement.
{"formula": "SrCu2O4", "space_group": "I4_1/a", "property": "surface energy and band edges", "of": {"face": "(1 1 0)", "termination": "half a plane of Sr, with O at 0.41 Å beneath it as cut"}, "method": {"name": "r²SCAN on a slab, with HSE06 for the band edges that are marked so", "program": "dft", "known_error": "In our tests on ten faces, ionisation energies were on average 0.4 eV off in HSE06 and 0.8 in r²SCAN, and up to 1.1 and 1.7 too low (MgO), and seven faces' affinities 0.3 and 0.4 eV off on average, and up to 0.9 and 1.2; the surface energy is untested."}, "notes": ["The band edges are the crystal's own, and leave out the face's states in the gap.", "The cut leaves half of one plane on each side, and a face that ends in a whole plane can have very different values.", "The cut breaks 15.1 Sr–O (2.54 to 2.60 Å) and 5.0 Cu–O (1.83 Å) bonds per nm², for the two new faces together.", "The slab is bare and stoichiometric. A learned potential (PET-OMat) chose its cut and starting positions, from which r²SCAN relaxed it, with its middle held. A reconstruction may have been missed.", "The remaining notes are on the crystal's structure and ground state.", "In our tests on oxides and fluorides of Cu or Ag that is beyond divalent, the gap in r²SCAN was typically 45 to 65% narrower than HSE06's, which may itself be too wide."], "caution": "Some of these results are doubtful; see the notes after them.", "values": {"surface_energy_J_per_m2": 1.38, "ionisation_energy_eV": 5.49, "electron_affinity_eV": 4.47, "ionisation_energy_hse06_eV": 6.47, "electron_affinity_hse06_eV": 4.16, "gap_at_face_eV": 0.31, "filled_surface_states_above_valence_top_eV": 0.41, "empty_surface_states_below_conduction_bottom_eV": 0.3, "tensile_surface_stress_averaged_over_directions_N_per_m": 1.2, "outer_atoms_move_out_from_slab_middle_A": {"Sr": -0.16}}, "structure": {"origin_choice": 2, "cell": {"a": 5.954, "c": 9.464}, "sites": [["Sr", "4a", 0, 0.25, 0.125], ["Cu", "8d", 0, 0, 0.5], ["O", "16f", 0.1426, 0.0103, 0.3283]], "relaxed_in": "r²SCAN", "starting_structure": "a calculated one, made by putting other elements into a structure from the Materials Project or the Crystallography Open Database and relaxing it with the learned potential PET-OMat", "slab": {"atoms": 140, "thickness_A": 21.1, "surface_cell": {"a": 8.42, "b": 9.46, "gamma": 90.0}}}, "ground_state": {"method": "r²SCAN", "program": "dft", "energy_above_hull_meV_per_atom": 0, "magnetic_order": "none"}, "notes_on_the_results": {"notes": ["Another cut of this face gives 1.34 J/m².", "Another cut of this face, which the learned potential puts about as low or lower, wasn't calculated to the end or failed a check."]}, "run_times": {"this_property": ["The learned potential PET-OMat, first guess at the structure, which DFT may not use (14 atoms): 8 s on 4 vCPUs (Intel Xeon).", "The learned potential PET-OMat, screening and relaxations of candidate slabs, 3 runs (at most 128 atoms): from 2.2 min (1 face) to 7.5 min (12 faces) on 16 vCPUs (Intel Xeon), summing to 12 min.", "r²SCAN relaxation in a fixed cell, 9 runs (cell with vacuum): from 50 s (84 atoms, 6 k-points, 4 steps) to 4.4 min (140 atoms, 18 k-points, 5 steps) on 16 vCPUs (AMD EPYC), summing to 23 min.", "r²SCAN single point, 25 runs: from 11 s (28 atoms, 40 k-points) to 9.5 min (112 atoms, 50 k-points, cell with vacuum) on 16 vCPUs (AMD EPYC), summing to 51 min.", "r²SCAN single point, 3 runs: from 12 s (14 atoms, 96 k-points) to 25 s (28 atoms, 96 k-points) on 4 vCPUs (AMD EPYC), summing to 50 s.", "r²SCAN single point with band energies, 4 runs (cell with vacuum): from 2.5 min (112 atoms, 15 k-points, bands at 17 k-points) to 9.3 min (140 atoms, 12 k-points, bands at 14 k-points) on 16 vCPUs (AMD EPYC), summing to 25 min.", "r²SCAN single point with band energies, 2 runs (14 atoms, bands at 1 k-point): 6 s (4×4×4 k-mesh) and 10 s (5×5×5 k-mesh) on 4 vCPUs (AMD EPYC).", "HSE06 single point with band energies (14 atoms, 5×5×5 k-mesh, bands at 1 k-point): 35 s on 16 vCPUs (AMD EPYC).", "HSE06 single point, 4 runs (84 atoms, cell with vacuum): from 45 min (6 k-points) to 2.9 h (8 k-points) on 32 vCPUs (AMD EPYC), summing to 5.2 h.", "Together these used 196 vCPU-hours.", "These runs were for 7 cuts of its faces together."]}}